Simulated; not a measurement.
{"material": "Hf0.75Zr0.25O2 with uncompensated vacancies on 6.25% of the O sites, stress-free", "wanted": "its permittivity, stiffness and piezoelectric constants", "series": ["Hf0.75Zr0.25O2 with n uncompensated anion vacancies, in a cell of 32 formula units, stress-free: the number n changes", "Fluorite oxides with 4 uncompensated anion vacancies, in a cell of 32 formula units, stress-free: the host changes"], "method": "Plane-wave PAW DFT in our DFT code, at 0 K, in a neutral periodic cell of 32 formula units, Hf24Zr8O60, with a smooth cutoff centred at 570 eV (510 in HSE06). Structures were searched with the learned potential PET-MAD, and relaxed on the forces of r²SCAN+rVV10. The cations are in one fixed quasi-random arrangement. Vacancies and guest anions are on the lowest sites that a search of each stress-free phase found. The search for the tetragonal phase leans against forms in which Hf and Zr lose their eighth bond, so such a form can lie lower. The cell's edges are relaxed and its angles held, but for the monoclinic one. Values in r²SCAN, PBEsol, LDA and HSE06 are each relaxed again in that functional, on its own lattice. Gaps are between the last filled and the first empty level on four k-points that include Γ, after a search for lower electronic states. Optical permittivities and Born charges are by perturbation theory, on k-points that our DFT code refines. The ions' harmonic response, the stiffness and the Berry phases are by finite differences on the k-point (¼, ¼, ¼), and in HSE06 on those four points.", "definitions": "Permittivities are relative and at fixed strain, stiffnesses are at fixed field, and piezoelectric constants are the proper ones. All are those of one domain, with no part from moving walls, hopping defects or a change of phase. Axes 1, 2 and 3 are x, y and z, which lie along or near each cell's a, b and c. In the polar phase a is the long axis, and c points along the polarisation as counted from the fluorite structure. The tetragonal phase has a cell like the fluorite's, and its fourfold axis is that of its largest shift, which is usually a. d33f is along c, with the plane across it clamped. A mean is a third of the trace. The effective polar frequency is that at which one vibration with all the Born charges' strength would give the ions' part of the permittivity. The shifts are means along axis 3, for a field or a strain along it, and linearity is tested only there. Coordinations are Hoppe's effective ones.", "known_errors": ["Mean errors of r²SCAN+rVV10 against measurements at room temperature, with marks that were set beforehand: monoclinic and polar fluorites' static permittivity, 17% on 4 values (mark 25%); bulk yttria-stabilised zirconia's static permittivity, 21% on 4 values (mark 20%) and 44% on 1 change with doping, which misses; doped tetragonal and cubic films' static permittivity, 41% on 6 values (mark 25%), which misses; yttria-stabilised zirconia's optical permittivity, 9% on 1 value (mark 10%).", "For HfO2 and its alloys alone, the sizes were off by these amounts: static permittivity −31 to +145% (8 values).", "For ZrO2 and its alloys alone, the sizes were off by these amounts: static permittivity −11 to +27% (6 values); optical permittivity +9% (1 value).", "Laboratories differ by up to about half on these permittivities. Stiffnesses, piezoelectric constants, strained films and uncompensated vacancies weren't checked against measurements.", "Against denser k-meshes, in one or two doped cells, the semilocal permittivities, stiffnesses and e33 moved by 0.2% at most, and the shears' e by under 2%, but the one k-point splits tetragonal HfO2's two equal principal values by up to 6%.", "In 16 polar cells VASP, along our DFT code's patterns of shifts, differed on average by 2.9% in the ions' part of ε33, 3.7% in e33 and 0.6% in C33.", "In 3 doped hafnias, the standard deviation between two or three quasi-random arrangements was 0 to 2% in the monoclinic phase's mean static permittivity, 1 to 5% in the polar one's, 18 to 39% in the tetragonal one's and 7 to 43% in e33.", "In 5 doped zirconias, the standard deviation between two or three quasi-random arrangements was 0 to 1% in the monoclinic phase's mean static permittivity, 1 to 10% in the polar one's, 2 to 7% in the tetragonal one's and 3 to 32% in e33."], "doubts": ["Some of these results are doubtful; see the notes after them."], "phases": {"polar orthorhombic (Pca2₁)": {"mean_static_permittivity": {"r²SCAN+rVV10": 22.9, "r²SCAN": 23.5, "PBEsol": 24.3, "LDA": 23.2, "HSE06": 22.4}, "static_permittivity_11_22_33": {"r²SCAN+rVV10": [20.1, 24.6, 24.0], "r²SCAN": [20.6, 25.5, 24.5], "PBEsol": [21.4, 26.6, 24.8], "LDA": [20.5, 25.3, 23.7], "HSE06": [19.6, 24.3, 23.4]}, "mean_optical_permittivity": {"r²SCAN+rVV10": 5.79, "r²SCAN": 5.78, "PBEsol": 6.41, "LDA": 6.47, "HSE06": 5.33}, "e33_C_per_m2": {"r²SCAN+rVV10": -1.86, "r²SCAN": -1.64, "PBEsol": -1.77, "LDA": -2.0, "HSE06": -1.58}, "e31_C_per_m2": {"r²SCAN+rVV10": -1.2, "r²SCAN": -1.37, "PBEsol": -1.12, "LDA": -0.89, "HSE06": -1.43}, "e32_C_per_m2": {"r²SCAN+rVV10": -1.43, "r²SCAN": -1.39, "PBEsol": -1.35, "LDA": -1.33, "HSE06": -1.33}, "e15_C_per_m2": {"r²SCAN+rVV10": -0.11, "r²SCAN": -0.15, "PBEsol": -0.1, "LDA": -0.04, "HSE06": -0.17}, "e24_C_per_m2": {"r²SCAN+rVV10": 0.62, "r²SCAN": 0.62, "PBEsol": 0.67, "LDA": 0.7, "HSE06": 0.54}, "d33_pm_per_V": {"r²SCAN+rVV10": -4.3, "r²SCAN": -3.4, "PBEsol": -4.4, "LDA": -5.4, "HSE06": -3.1}, "d31_pm_per_V": {"r²SCAN+rVV10": -1.1, "r²SCAN": -2.0, "PBEsol": -0.9, "LDA": 0.3, "HSE06": -2.4}, "d32_pm_per_V": {"r²SCAN+rVV10": -1.9, "r²SCAN": -1.8, "PBEsol": -1.9, "LDA": -1.8, "HSE06": -1.6}, "d15_pm_per_V": {"r²SCAN+rVV10": -1.2, "r²SCAN": -1.7, "PBEsol": -1.2, "LDA": -0.4, "HSE06": -2.0}, "d24_pm_per_V": {"r²SCAN+rVV10": 6.8, "r²SCAN": 6.9, "PBEsol": 8.0, "LDA": 7.9, "HSE06": 5.8}, "d33f_pm_per_V": {"r²SCAN+rVV10": -5.38, "r²SCAN": -4.64, "PBEsol": -5.37, "LDA": -5.99, "HSE06": -4.35}, "C11_C22_C33_GPa": {"r²SCAN+rVV10": [383, 384, 346], "r²SCAN": [367, 383, 353], "PBEsol": [367, 365, 329], "LDA": [396, 382, 334], "HSE06": [366, 391, 363]}, "C23_C13_C12_GPa": {"r²SCAN+rVV10": [121, 115, 153], "r²SCAN": [121, 109, 144], "PBEsol": [119, 115, 149], "LDA": [126, 128, 166], "HSE06": [123, 106, 142]}, "C44_C55_C66_GPa": {"r²SCAN+rVV10": [91, 93, 132], "r²SCAN": [90, 87, 127], "PBEsol": [84, 87, 125], "LDA": [89, 95, 134], "HSE06": [93, 87, 128]}, "Hill_bulk_and_shear_moduli_GPa": {"r²SCAN+rVV10": [209, 110], "r²SCAN": [205, 108], "PBEsol": [202, 103], "LDA": [215, 108], "HSE06": [206, 110]}, "gap_eV": {"r²SCAN+rVV10": 1.04, "r²SCAN": 1.02, "PBEsol": 0.79, "LDA": 0.78, "HSE06": 1.51}, "lattice_constants_A": {"r²SCAN+rVV10": [5.233, 5.027, 5.023], "r²SCAN": [5.247, 5.04, 5.04], "PBEsol": [5.227, 5.024, 5.017], "LDA": [5.183, 4.985, 4.971], "HSE06": [5.241, 5.038, 5.041]}, "what_explains_them_in_r²SCAN+rVV10": {"volume_per_cation_site_A3": 33.04, "density_g_per_cm3": 9.383, "by_element": {"Hf": {"coordination": 6.5, "bond_A": 2.128, "bader_charge_e": 2.64, "mean_born_charge_e": 5.24, "shift_against_O_pm_per_MV_per_cm": 0.75, "shift_against_O_pm_per_percent_of_strain": -1.3}, "Zr": {"coordination": 5.7, "bond_A": 2.139, "bader_charge_e": 2.32, "mean_born_charge_e": 4.67, "shift_against_O_pm_per_MV_per_cm": 0.82, "shift_against_O_pm_per_percent_of_strain": -1.26}, "O": {"coordination": 3.4, "bond_A": 2.129, "bader_charge_e": -1.37, "mean_born_charge_e": -2.72}}, "largest_shear_stress_that_the_held_shape_leaves_GPa": 0.2, "anions'_mean_polar_shift_A": 0.303, "vacancies'_and_guest_anions'_sites": [{"what": "anion vacancy", "bonded_sites": ["Hf", "Hf", "Zr", "Zr"], "nearest_vacancy_A": 4.2}, {"what": "anion vacancy", "bonded_sites": ["Hf", "Zr", "Zr", "Zr"], "nearest_vacancy_A": 2.6}, {"what": "anion vacancy", "bonded_sites": ["Hf", "Hf", "Zr", "Zr"], "nearest_vacancy_A": 2.5}, {"what": "anion vacancy", "bonded_sites": ["Hf", "Zr", "Zr"], "nearest_vacancy_A": 2.5}], "effective_polar_frequency_per_cm": 316, "ions'_part_of_the_permittivity_33": {"linear": 18.5, "between fields of ±1 MV/cm": 18.5}, "with_the_ions_clamped": {"e33_C_per_m2": 0.61, "C33_GPa": 418}, "ions'_part_of_e33_C_per_m2": {"linear": -2.47, "between strains of ±0.5%": -2.47}}}, "tetragonal (P4₂/nmc)": {"mean_static_permittivity": {"r²SCAN+rVV10": 124.1, "r²SCAN": 50.4, "PBEsol": 44.8, "LDA": 56.5, "HSE06": 49.6}, "static_permittivity's_principal_values": {"r²SCAN+rVV10": [19.3, 54.5, 298.5], "r²SCAN": [19.3, 53.0, 78.8], "PBEsol": [21.3, 50.3, 62.9], "LDA": [20.8, 63.0, 85.6], "HSE06": [19.3, 48.6, 80.8]}, "mean_optical_permittivity": {"r²SCAN+rVV10": 5.8, "r²SCAN": 5.75, "PBEsol": 6.5, "LDA": 6.62, "HSE06": 5.35}, "gap_eV": {"r²SCAN+rVV10": 0.83, "r²SCAN": 0.85, "PBEsol": 0.57, "LDA": 0.52, "HSE06": 1.34}, "lattice_constants_A": {"r²SCAN+rVV10": [5.158, 5.057, 5.054], "r²SCAN": [5.181, 5.072, 5.065], "PBEsol": [5.144, 5.054, 5.054], "LDA": [5.088, 5.009, 5.008], "HSE06": [5.168, 5.064, 5.063]}, "share_of_Hf_and_Zr_with_eight_bonds_of_those_that_vacancies_allow": {"r²SCAN+rVV10": 0.94, "r²SCAN": 0.69, "PBEsol": 0.69, "LDA": 1.0, "HSE06": 0.88}, "no_value": {"r²SCAN+rVV10": "It's unstable against some strain, so nothing that rests on its stiffness is given."}, "what_explains_them_in_r²SCAN+rVV10": {"volume_per_cation_site_A3": 32.96, "density_g_per_cm3": 9.404, "by_element": {"Hf": {"coordination": 6.3, "bond_A": 2.127, "bader_charge_e": 2.67, "mean_born_charge_e": 5.32, "shift_against_O_pm_per_MV_per_cm": 2.62}, "Zr": {"coordination": 5.8, "bond_A": 2.155, "bader_charge_e": 2.28, "mean_born_charge_e": 4.5, "shift_against_O_pm_per_MV_per_cm": 2.67}, "O": {"coordination": 3.3, "bond_A": 2.134, "bader_charge_e": -1.37, "mean_born_charge_e": -2.73}}, "largest_shear_stress_that_the_held_shape_leaves_GPa": 0.3, "anions'_mean_tetragonal_shift_along_a_b_c_A": [0.28, 0.02, 0.01], "vacancies'_and_guest_anions'_sites": [{"what": "anion vacancy", "bonded_sites": ["Hf", "Zr", "Zr", "Zr"], "nearest_vacancy_A": 2.6}, {"what": "anion vacancy", "bonded_sites": ["Hf", "Zr", "Zr", "Zr"], "nearest_vacancy_A": 2.6}, {"what": "anion vacancy", "bonded_sites": ["Hf", "Hf", "Hf", "Zr"], "nearest_vacancy_A": 2.6}, {"what": "anion vacancy", "bonded_sites": ["Hf", "Zr", "Zr", "Zr"], "nearest_vacancy_A": 2.6}], "effective_polar_frequency_per_cm": 119, "ions'_part_of_the_permittivity_33": {"linear": 105.9, "between fields of ±1 MV/cm": 62.6}}}, "monoclinic (P2₁/c)": {"mean_static_permittivity": {"r²SCAN+rVV10": 18.6, "r²SCAN": 18.8, "PBEsol": 19.7, "LDA": 19.0, "HSE06": 18.0}, "static_permittivity's_principal_values": {"r²SCAN+rVV10": [15.4, 19.1, 21.2], "r²SCAN": [15.6, 19.3, 21.6], "PBEsol": [16.3, 20.1, 22.8], "LDA": [15.7, 19.4, 22.0], "HSE06": [15.1, 18.3, 20.5]}, "mean_optical_permittivity": {"r²SCAN+rVV10": 5.52, "r²SCAN": 5.47, "PBEsol": 6.09, "LDA": 6.17, "HSE06": 5.06}, "Hill_bulk_and_shear_moduli_GPa": {"r²SCAN+rVV10": [168, 97]}, "gap_eV": {"r²SCAN+rVV10": 1.05, "r²SCAN": 1.02, "PBEsol": 0.79, "LDA": 0.77, "HSE06": 1.49}, "lattice_constants_A": {"r²SCAN+rVV10": [5.224, 5.08, 5.201], "r²SCAN": [5.266, 5.106, 5.197], "PBEsol": [5.235, 5.084, 5.191], "LDA": [5.174, 5.035, 5.159], "HSE06": [5.275, 5.116, 5.184]}, "what_explains_them_in_r²SCAN+rVV10": {"angles_deg": [90.0, 90.0, 98.8], "volume_per_cation_site_A3": 34.1, "density_g_per_cm3": 9.09, "by_element": {"Hf": {"coordination": 6.6, "bond_A": 2.126, "bader_charge_e": 2.66, "mean_born_charge_e": 5.24, "shift_against_O_pm_per_MV_per_cm": 0.49}, "Zr": {"coordination": 5.5, "bond_A": 2.128, "bader_charge_e": 2.23, "mean_born_charge_e": 4.3, "shift_against_O_pm_per_MV_per_cm": 0.5}, "O": {"coordination": 3.4, "bond_A": 2.127, "bader_charge_e": -1.36, "mean_born_charge_e": -2.67}}, "largest_shear_stress_that_the_held_shape_leaves_GPa": 0.2, "vacancies'_and_guest_anions'_sites": [{"what": "anion vacancy", "bonded_sites": ["Zr", "Zr", "Zr"], "nearest_vacancy_A": 2.5}, {"what": "anion vacancy", "bonded_sites": ["Hf", "Zr", "Zr", "Zr"], "nearest_vacancy_A": 2.5}, {"what": "anion vacancy", "bonded_sites": ["Hf", "Zr", "Zr"], "nearest_vacancy_A": 2.7}, {"what": "anion vacancy", "bonded_sites": ["Hf", "Hf", "Zr", "Zr"], "nearest_vacancy_A": 2.9}], "effective_polar_frequency_per_cm": 354, "ions'_part_of_the_permittivity_33": {"linear": 13.5, "between fields of ±1 MV/cm": 13.5}}}}, "changes": {"from": "Hf0.75Zr0.25O2, stress-free", "the polar phase's mean static permittivity": {"r²SCAN+rVV10": 1.0, "r²SCAN": 0.9, "PBEsol": 1.1, "LDA": 1.3, "HSE06": 0.7, "methods_agree_on_the_sign": "yes"}, "the polar phase's e33, in C/m²": {"r²SCAN+rVV10": -0.4, "r²SCAN": -0.32, "PBEsol": -0.38, "LDA": -0.46, "HSE06": -0.26, "methods_agree_on_the_sign": "yes"}, "the polar phase's d33 with its plane clamped, in pm/V": {"r²SCAN+rVV10": -1.74, "r²SCAN": -1.36, "PBEsol": -1.76, "LDA": -2.1, "HSE06": -1.14, "methods_agree_on_the_sign": "yes"}, "the tetragonal phase's mean static permittivity": {"r²SCAN+rVV10": 55.2, "r²SCAN": -45.9, "PBEsol": -28.1, "LDA": 5.9, "HSE06": -21.5, "methods_agree_on_the_sign": "no"}, "the monoclinic phase's mean static permittivity": {"r²SCAN+rVV10": 0.7, "r²SCAN": 0.6, "PBEsol": 0.9, "LDA": 1.0, "HSE06": 0.5, "methods_agree_on_the_sign": "yes"}}, "r²SCAN+rVV10_structure_of_the_polar_phase": {"cell_A": [[10.467, 0.0, 0.0], [0.0, 10.054, 0.0], [0.0, 0.0, 10.046]], "fractional_positions": {"Hf": "0.9827 0.9911 0.0023; 0.9868 0.9905 0.5027; 0.0169 0.7587 0.2512; 0.9828 0.4924 0.5007; 0.0184 0.2580 0.7479; 0.7668 0.9909 0.2529; 0.7321 0.7596 0.0003; 0.7303 0.7532 0.4963; 0.7668 0.4907 0.2480; 0.7327 0.2598 0.5055; 0.4856 0.9915 0.9993; 0.5179 0.7580 0.7494; 0.5145 0.7588 0.2481; 0.4852 0.4906 0.9983; 0.4824 0.4905 0.4991; 0.5148 0.2616 0.7531; 0.5172 0.2588 0.2478; 0.2680 0.9905 0.7492; 0.2663 0.9916 0.2492; 0.2335 0.7604 0.9998; 0.2341 0.7595 0.4984; 0.2666 0.4909 0.2483; 0.2338 0.2580 0.9998; 0.2346 0.2601 0.4995", "Zr": "0.0126 0.7601 0.7494; 0.9835 0.4936 0.9994; 0.0164 0.2578 0.2506; 0.7668 0.9950 0.7468; 0.7626 0.4845 0.7578; 0.7360 0.2585 0.9991; 0.4857 0.9921 0.4994; 0.2656 0.4928 0.7499", "O": "0.8670 0.8543 0.8690; 0.8692 0.8535 0.3842; 0.8822 0.8537 0.1271; 0.9344 0.5839 0.8156; 0.8185 0.5926 0.5672; 0.9349 0.5868 0.3153; 0.8154 0.5925 0.0708; 0.8825 0.3553 0.6297; 0.8665 0.3545 0.3762; 0.8833 0.3540 0.1178; 0.9261 0.1011 0.8284; 0.8188 0.0871 0.5652; 0.9352 0.0862 0.3156; 0.8133 0.0837 0.0687; 0.6179 0.8967 0.8736; 0.6390 0.8891 0.6239; 0.6171 0.8934 0.3729; 0.6321 0.8960 0.1249; 0.6813 0.6580 0.8236; 0.5630 0.6607 0.5663; 0.6837 0.6595 0.3153; 0.5640 0.6631 0.0667; 0.6274 0.3989 0.6277; 0.6178 0.3942 0.3742; 0.6323 0.3991 0.1175; 0.5695 0.1584 0.5746; 0.6836 0.1600 0.3209; 0.5660 0.1622 0.0649; 0.3681 0.8542 0.8737; 0.3840 0.8549 0.6241; 0.3671 0.8550 0.3733; 0.3818 0.8549 0.1238; 0.4381 0.5859 0.8144; 0.3145 0.5890 0.5653; 0.4347 0.5881 0.3158; 0.3146 0.5878 0.0635; 0.3684 0.3544 0.8744; 0.3821 0.3545 0.6232; 0.3680 0.3540 0.3731; 0.3836 0.3548 0.1236; 0.4408 0.0876 0.8161; 0.3160 0.0894 0.5672; 0.4351 0.0898 0.3159; 0.3164 0.0887 0.0662; 0.1166 0.8982 0.8744; 0.1331 0.8962 0.6243; 0.1188 0.8955 0.3743; 0.1323 0.8968 0.1253; 0.1851 0.6634 0.8165; 0.0632 0.6654 0.5629; 0.1855 0.6619 0.3151; 0.0649 0.6664 0.0666; 0.1130 0.3905 0.8748; 0.1320 0.3972 0.6236; 0.1183 0.3967 0.3750; 0.1348 0.3942 0.1245; 0.1866 0.1602 0.8160; 0.0661 0.1627 0.5672; 0.1855 0.1614 0.3183; 0.0671 0.1595 0.0678"}}, "notes_on_the_results": {"doubts": ["In r²SCAN and PBEsol the tetragonal cell has distorted with the cell's own period, and only 69% of the Hf and Zr that could have eight bonds keep them. That can halve its permittivity. The other methods are in a less distorted form.", "In r²SCAN+rVV10 the tetragonal cell would deform if it were wholly free, so its permittivity is only that of a held cell. The other methods weren't tested for that.", "In PBEsol and LDA the tetragonal phase's gap is under 0.6 eV, where a functional's error in the gap can weigh heavily on the responses.", "The tetragonal phase's ions don't respond linearly to fields of ±1 MV/cm in r²SCAN+rVV10, so its linear values may hold only for much smaller ones.", "The methods disagree widely on the tetragonal phase's mean static permittivity: from 44.8 to 124.1."]}, "run_times": ["one phase's search with PET-MAD, and its r²SCAN+rVV10 relaxations in our DFT code, 3 runs (96 atoms): 67 to 107 s each on 4 vCPUs (AMD EPYC).", "r²SCAN+rVV10 single points in our DFT code with a vacancy on each distinct site, and relaxations with steps from PET-MAD, 3 runs (95 atoms): 2,619 to 3,054 s each on 4 vCPUs (AMD EPYC).", "r²SCAN+rVV10 single points in our DFT code with a vacancy on each distinct site, and relaxations with steps from PET-MAD, 9 runs (92 to 94 atoms): 1,373 to 2,237 s each on 8 vCPUs (AMD EPYC).", "r²SCAN+rVV10 relaxations and responses to fields and strains, for 3 phases, in our DFT code (92 atoms): 270 s on one H200.", "the phases relaxed again in r²SCAN, in our DFT code, with steps from PET-MAD (92 atoms): 481 s on 8 vCPUs (AMD EPYC).", "r²SCAN relaxations and responses to fields and strains, for 3 phases, in our DFT code (92 atoms): 133 s on one H200.", "the phases relaxed again in PBEsol, in our DFT code, with steps from PET-MAD (92 atoms): 439 s on 8 vCPUs (AMD EPYC).", "PBEsol relaxations and responses to fields and strains, for 3 phases, in our DFT code (92 atoms): 113 s on one H200.", "the phases relaxed again in LDA, in our DFT code, with steps from PET-MAD (92 atoms): 249 s on 8 vCPUs (AMD EPYC).", "LDA relaxations and responses to fields and strains, for 3 phases, in our DFT code (92 atoms): 97 s on one H200.", "HSE06 relaxations and responses to fields and strains, for 3 phases, in our DFT code (92 atoms): 534 s on one H200."]}